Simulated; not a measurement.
{"step": "Rh(CH2CHCHCH2)* + O* → Rh* + CH2CHCHCH2O*", "face": "Rh(111)", "about": "Part of a network of reactions for the thermal atomic layer deposition of Rh on itself. The slab was cut from the crystal at rev-vdW-DF2's lattice (a = 3.811 Å), and is 6.6 Å thick, with its lowest 50% of atoms held. In rev-vdW-DF2's tests of this slab with Cl, CO and an adatom, a finer k-mesh than the energies' moved an energy of adsorption by up to 0.01 eV (0.6%), a wider cell (where the site was the same) by 0.04 eV (2.1%), and more held layers by 0.06 eV (3.0%), where the percentages are of those energies' mean size. The clean slab has no moment in rev-vdW-DF2, but r²SCAN+rVV10 has a magnetic state that is 3 meV an atom lower, which isn't used.", "method": "Plane-wave PAW DFT in our DFT code. rev-vdW-DF2 made the structures and vibrations, from starts that learned potentials proposed, and r²SCAN+rVV10, optB88-vdW and RPBE are single points on those structures. optB88-vdW is close kin to rev-vdW-DF2, so their agreement shows little, and RPBE has no dispersion, so it binds large fragments too weakly. A star marks what is adsorbed. Each fragment is alone in its cell on a clean face, where a film that grows is crowded and rough. Energies are electronic, with no zero-point energy unless they say so. The slab is Rh64, with its lowest 32 atoms held, in a cell of 1.01 nm² by 25 Å, with a dipole correction. Its k-mesh is 2×2 shifted for structures and 3×3 shifted for energies, which are extrapolated from a Gaussian smearing of 0.2 eV. Each energy had a search for lower electronic states. rev-vdW-DF2's also tested for a magnet, and the other methods have spin only where it found one. Wavenumbers are with the slab held still, so by the reduced mass the stretch of a bond to one of its atoms is too low, by up to about half where that atom is much the lighter. Reactants and products are each at their lowest found, and apart, from runs that aren't among those timed here. Atoms count as bonded within 1.22 times the sum of their covalent radii plus 0.1 Å, and hollows of different stacking aren't told apart.", "search": "The learned potential PET-MAD began 64 scans, and refined the lowest, which it also tried at 24 other places. Another learned potential climbed from 32 copies of the lowest tops. DFT tried 1 of the lowest paths, and a lower one may exist. Moves between sites and conformers are taken to be faster than the step. One calculator jumped between all these structures, which is the likely cause of any warning on its trajectory's energy.", "known_errors": ["Against 15 barriers of small molecules on Ru, Rh, Ir and NiAl, derived from measurements (three are those of functionals that match molecular beams, one of them RPBE), the mean absolute error was 0.41 eV (46% of the mean size) in rev-vdW-DF2, 0.50 (55%) in r²SCAN+rVV10, 0.35 (39%) in optB88-vdW and 0.16 (18%) in RPBE. On average rev-vdW-DF2 put the 7 from the gas 0.56 eV (77%) too low, the 5 splittings on the surface 0.29 eV (31%) too low and the 3 recombinations 0.28 eV (22%) too high. In rev-vdW-DF2, 29 differences between them of over 0.2 eV (0.87 on average) were 58% off, and 86% had the right sign. So rev-vdW-DF2 missed our pass mark (0.2 eV and 25%, with differences under 50% off and 85% right in sign). RPBE met it. Trends between faces are barely tested. No measured case had a halogen, a precursor or a large ligand, or was on Mo or a silicide.", "In all 26 whole reactions that were checked against tabulated enthalpies (of metal halides, carbonyls and RuO₄), all four methods put the way from the gaseous precursor to the film too far uphill, by a mean 1.6 to 1.9 eV a molecule (47% to 57% of the mean size). Their spread doesn't show this error, and how it's shared among the steps is unknown.", "A random 162 steps were searched again on PET-MAD alone, about three times as hard and from another seed. In rev-vdW-DF2 its top was over 0.1 eV lower (about 14% of a typical barrier) in 24, and that much higher in 11. Only 10 of the lower ones were converged saddles that lead to the products, and those were at most 0.5 eV lower.", "As a test of the program alone, VASP made r²SCAN+rVV10 single points on the same structures for 1099 steps of smaller fragments without spin. Its barriers differed from our DFT code's by a mean 0.004 eV (0.6% of their mean size), and by at most 0.03."], "outcome": "The top is a saddle that was converged on DFT's forces, with a negative curvature along its mode. DFT relaxations from its two sides gave the structures before and after it. Those could stop at 0.05 eV/Å, so either may be a shelf and no true minimum. It's the highest point of a path of several stages, not all of which DFT followed.", "top_above_the_reactants_eV": {"rev-vdW-DF2": 1.53, "r²SCAN+rVV10": 1.7, "optB88-vdW": 1.52, "RPBE": 1.81, "range": "0.29 eV, 18% of their mean size (0.18 eV without RPBE)"}, "reaction_energy_eV": {"rev-vdW-DF2": 0.72, "r²SCAN+rVV10": 0.78, "optB88-vdW": 0.73, "RPBE": 0.91, "range": "0.19 eV, 24% of their mean size (0.06 eV without RPBE)", "signs": "agree"}, "rates": {"about": "By transition-state theory, at kT/h over the highest in free energy of the top and the two sides, with no tunnelling, diffusion or count of equivalent paths. Where two fragments meet, a constant is per site, and is to be multiplied by both coverages. The adsorbate's atoms vibrate harmonically on a rigid slab, with imaginary modes and those under 50 cm⁻¹ raised to that, which understates the entropy of what is loosely bound.", "°C": [200, 300, 400], "forward": {"rev-vdW-DF2_zero_point_change_to_the_top_eV": -0.07, "rev-vdW-DF2_prefactor_over_the_top_at_300_°C_per_s": "1.6e+12", "log10_rate_constant_per_s": {"rev-vdW-DF2": [-3.3, -0.6, 1.3], "r²SCAN+rVV10": [-5.2, -2.1, 0.0], "optB88-vdW": [-3.2, -0.5, 1.4], "RPBE": [-6.3, -3.1, -0.8], "range": [3.1, 2.6, 2.2], "range_without_RPBE": [2.0, 1.6, 1.4]}}, "backward": {"rev-vdW-DF2_zero_point_change_to_the_top_eV": -0.12, "rev-vdW-DF2_prefactor_over_the_top_at_300_°C_per_s": "4.2e+12", "log10_rate_constant_per_s": {"rev-vdW-DF2": [5.2, 6.6, 7.5], "r²SCAN+rVV10": [4.0, 5.6, 6.7], "optB88-vdW": [5.4, 6.7, 7.7], "RPBE": [4.2, 5.7, 6.8], "range": [1.4, 1.1, 1.0], "range_without_RPBE": [1.4, 1.1, 1.0]}}}, "in_rev-vdW-DF2": {"apart": {"Rh(CH2CHCHCH2)*": "Rh to 3 Rh; C to 1 Rh (×2)", "O*": "O to 3 Rh", "Rh*": "Rh to 3 Rh", "CH2CHCHCH2O*": "C to 1 Rh (×3); O to 2 Rh"}, "along_the_path": {"before": {"eV_against_the_top_on_the_structures_mesh": -1.37, "parting_Rh1–C7_Å": 2.19, "forming_C9–O12_Å": 4.02, "bonded": "Rh to 3 Rh; C to 1 Rh (×2); O to 3 Rh"}, "top": {"eV_against_the_top_on_the_structures_mesh": 0.0, "parting_Rh1–C7_Å": 2.15, "forming_C9–O12_Å": 1.95, "bonded": "Rh to 3 Rh; C to 1 Rh (×2); O to 3 Rh"}, "after": {"eV_against_the_top_on_the_structures_mesh": -0.52, "parting_Rh1–C7_Å": 2.05, "forming_C9–O12_Å": 1.45, "bonded": "Rh to 3 Rh; C to 1 Rh (×2); O to 2 Rh"}}, "at_the_top": {"bonds_to_the_slab_Å": {"Rh1–Rh(s)": [2.45, 2.52, 2.62], "C2–Rh(s)": [2.15], "C5–Rh(s)": [2.17], "O12–Rh(s)": [2.04, 2.05, 2.12]}, "own_bonds_Å": {"C2–C5": 1.47, "Rh1–C7": 2.15, "C5–C7": 1.47, "Rh1–H8": 1.92, "C7–H8": 1.16, "C7–C9": 1.42}, "bader_charge_e": -0.65, "bader_charges_e": {"Rh1": 0.08, "C2": -0.11, "C5": -0.08, "C7": -0.1, "C9": 0.1, "O12": -0.77}, "work_function_eV": {"clean": 5.43, "with_it": 4.48}, "d_band_centre_of_the_bonded_atoms_when_clean_eV": -1.77, "largest_move_of_a_slab_atom_Å": 0.15, "wavenumbers_cm-1": "418i 81 94 114 160 176 220 267 315 328 342 396 446 468 518 641 742 807 866 899 944 987 1020 1055 1101 1172 1228 1337 1382 1431 2404 2933 2938 3018 3032 3131", "structure_Å": "Rh1 0.00 0.00 1.97; C2 3.54 0.13 2.17; H3 4.57 0.21 2.56; H4 3.00 -0.74 2.56; C5 2.79 1.39 2.21; H6 3.38 2.28 2.48; C7 1.41 1.45 2.72; H8 1.10 0.59 3.43; C9 0.83 2.71 3.03; H10 -0.07 2.74 3.64; H11 1.47 3.59 3.07; O12 -0.01 3.39 1.40; Rh(s) -1.49 -0.51 0.00; Rh(s) 1.30 -0.54 -0.03; Rh(s) -0.12 1.82 0.09; Rh(s) 3.95 -0.46 0.14; Rh(s) 2.65 1.84 0.10; Rh(s) 1.28 4.20 0.04; Rh(s) -1.45 4.19 0.08"}}, "run_times": ["a search for a fragment's poses with the learned potential PET-MAD (75 atoms): 556 s on 16 vCPUs (AMD EPYC).", "a search for a step's saddles with the learned potential PET-MAD (76 atoms): 3,401 s on 16 vCPUs (AMD EPYC).", "rev-vdW-DF2 search for a saddle and its ends in our DFT code, with the learned potential PET-MAD choosing the steps, 2 runs (76 atoms): 521 to 767 s each on 16 vCPUs (AMD EPYC, Intel Xeon).", "rev-vdW-DF2 relaxation of a slab in our DFT code (64 atoms): 27 s on 16 vCPUs (AMD EPYC).", "rev-vdW-DF2 single point on a slab in our DFT code, with a search for lower electronic states, 3 runs (64 to 76 atoms): 18 to 285 s each on 16 vCPUs (AMD EPYC).", "r²SCAN+rVV10 single point on a slab in our DFT code, with a search for lower electronic states, 2 runs (64 to 76 atoms): 101 to 227 s each on 16 vCPUs (AMD EPYC, Intel Xeon).", "optB88-vdW single point on a slab in our DFT code, with a search for lower electronic states, 2 runs (64 to 76 atoms): 40 to 48 s each on 16 vCPUs (AMD EPYC).", "RPBE single point on a slab in our DFT code, with a search for lower electronic states, 2 runs (64 to 76 atoms): 29 to 46 s each on 16 vCPUs (AMD EPYC).", "searches for saddles and their ends with a learned potential, and not DFT (76 atoms): 24 s on one shared H100.", "rev-vdW-DF2 force constants of an adsorbate by finite differences in our DFT code, 2 runs (76 atoms): 701 to 1,701 s each on 16 vCPUs (AMD EPYC, Intel Xeon)."]}